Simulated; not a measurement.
{"formula": "LuPtBi", "space_group": "F-43m", "property": "relaxed structure and ground state", "method": {"name": "revPBE", "program": "dft", "in_general": "The crystal is relaxed with density functional theory in a plane-wave PAW code, using revPBE, a GGA functional, with spin. DFT starts from a learned potential's guess (PET-MAD or PET-OMat) where that lies near the starting structure, and from the starting structure too where the guess goes far. A few collinear magnetic orders are tried wherever a moment survives, and the relaxation keeps the starting symmetry unless such an order lowers it. All this is at 0 K, for perfectly ordered crystals, without zero-point energy, spin–orbit coupling, a Hubbard U or long-range dispersion forces."}, "values": {"volume_Å3_per_atom": 25.3, "density_g_per_cm3": 12.67, "formation_energy_eV_per_atom": -0.954, "band_gap_eV": 0.0, "magnetic_order": "none"}, "structure": {"cell": {"a": 6.721}, "sites": [["Lu", "4a", 0, 0, 0], ["Pt", "4c", 0.25, 0.25, 0.25], ["Bi", "4b", 0.5, 0.5, 0.5]], "relaxed_in": "revPBE", "starting_structure": "a calculated one from the Materials Project", "before_relaxation": {"space_group": "F-43m", "cell": {"a": 6.612}, "sites": [["Lu", "4a", 0, 0, 0], ["Pt", "4c", 0.25, 0.25, 0.25], ["Bi", "4b", 0.5, 0.5, 0.5]]}}, "notes_on_the_results": {"notes": ["Relaxed LuPtBi: space group F-43m, 3 atoms in the primitive cell, 25.30 Å³ per atom, 12.67 g/cm³", "Neighbours: Lu has 4 Pt at 2.91 Å and 6 Bi at 3.36 Å. Pt has 4 Bi at 2.91 Å and 4 Lu at 2.91 Å. Bi has 4 Pt at 2.91 Å and 6 Lu at 3.36 Å.", "Formation energy: −0.954 eV per atom, from hcp Lu (space group P6_3/mmc), fcc Pt (space group Fm-3m) and rhombohedral Bi (space group R-3m).", "Magnetism: no moments. No lower state came from starting with parallel spins.", "Band gap (revPBE): none, as the valence and conduction bands overlap, by at least 0.27 eV. The density of states at the Fermi level, averaged over about 0.1 eV, is 0.07 per eV per atom."]}, "run_times": {"this_calculation": ["revPBE single point, 4 runs (3 atoms): from 4 s (432 k-points, light settings) to 5 s (432 k-points, spin-polarised, light settings) on 4 vCPUs (AMD EPYC), summing to 19 s.", "revPBE relaxation, 2 runs (3 atoms): 6 s (8×8×8 k-mesh, 4 steps) and 16 s (14×14×14 k-mesh, 3 steps) on 4 vCPUs (AMD EPYC).", "revPBE single point with band energies, 4 runs (3 atoms, 8×8×8 k-mesh): from 5 s (bands at 7 k-points) to 14 s (bands at 333 k-points) on 4 vCPUs (AMD EPYC), summing to 34 s.", "Together these used 5.0 vCPU-minutes."]}}